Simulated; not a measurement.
{"formula": "C4H5N3S", "space_group": "P-1", "property": "effective masses", "method": {"name": "r²SCAN+rVV10 without spin–orbit coupling or phonons, as the bare bands' conductivity masses, averaged over each edge's carriers at 300 K", "program": "The DFT code and BoltzTraP2 26.3.1"}, "notes": ["A carrier's mass is the harmonic mean over directions.", "The distance to the next band is the least at one k-point, among the states within 0.1 eV of the edge.", "Coordinates of k are in the reciprocal axes of the conventional cell.", "The remaining notes are on the crystal's structure and ground state.", "In a crystal of molecules, the gap in r²SCAN+rVV10 was typically 35 to 45% narrower than by G₀W₀ in our tests."], "caution": "Some of these results are doubtful; see the notes after them.", "structure": {"cell": {"a": 6.462, "b": 6.442, "c": 6.654, "alpha": 80.82, "beta": 80.93, "gamma": 83.18}, "sites": [["C", "2i", 0.0588, 0.1603, 0.1916], ["C", "2i", 0.1883, 0.3194, 0.2481], ["C", "2i", 0.3588, 0.2948, 0.7286], ["C", "2i", 0.4312, 0.015, 0.2544], ["H", "2i", 0.055, 0.1788, 0.0266], ["H", "2i", 0.1002, 0.8329, 0.7267], ["H", "2i", 0.1354, 0.352, 0.4056], ["H", "2i", 0.1777, 0.4672, 0.1431], ["H", "2i", 0.4746, 0.6885, 0.7607], ["N", "2i", 0.3146, 0.4766, 0.7271], ["N", "2i", 0.3828, 0.0914, 0.7319], ["N", "2i", 0.4049, 0.2241, 0.2296], ["S", "2i", 0.1949, 0.9023, 0.2682]], "relaxed_in": "r²SCAN+rVV10", "starting_structure": "a measured one from the Crystallography Open Database"}, "values": {"electron_mass_mₑ": 2.1, "electron_masses_by_direction_mₑ": {"at 19° from b": 0.97, "at 21° from [10−1]": 3.7, "at 11° from [101]": 8.4}, "electron_density_of_states_mass_mₑ": 3.1, "effective_density_of_conduction_states_at_300_K_per_cm3": 1.3e+20, "conduction_bottom_at": "zone-boundary point k = (0.5, 0.5, 0)", "distance_to_the_next_conduction_band_eV": 0.23, "hole_mass_mₑ": 5.5, "hole_masses_by_direction_mₑ": {"at 6° from [11−1]": 3.6, "at 18° from [1−11]": 5.6, "at 6° from [011]": 11}, "hole_density_of_states_mass_mₑ": 9.1, "effective_density_of_valence_states_at_300_K_per_cm3": 6.9e+20, "valence_top_at": "zone-boundary point k = (0, 0, 0.5)", "distance_to_the_next_valence_band_eV": 0.01}, "ground_state": {"method": "r²SCAN+rVV10", "program": "dft", "energy_above_hull_meV_per_atom": 209, "magnetic_order": "none"}, "notes_on_the_results": {"notes": ["HSE06 puts the valence top at zone-boundary point k = (0, 0.5, 0), so the holes' masses may differ from these.", "The remaining notes are on the crystal's structure and ground state.", "Learned potentials relaxed some other structures of this formula and put them higher, and DFT didn't calculate them, so one may still be lower."], "on_the_method": {"known_error": "We have no test on crystals of molecules or on bands as narrow as its holes', whose masses depend strongly on the functional, and whose real carriers often hop as small polarons."}}, "run_times": {"this_property": ["r²SCAN+rVV10 single point with band energies, 5 runs (26 atoms, 48 k-points): from 10 s (bands at 106 k-points) to 18 s (bands at 320 k-points) on 16 vCPUs (AMD EPYC), summing to 68 s.", "BoltzTraP2, band interpolation and Boltzmann transport (26 atoms, 6 bands, 630 irreducible k-points): 11 s on 4 vCPUs (Intel Xeon).", "Together these used 19 vCPU-minutes."]}}